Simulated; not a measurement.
{"formula": "BiCu3S3", "space_group": "P2_12_12_1", "property": "relaxed structure and ground state", "method": {"name": "r²SCANh", "program": "dft", "in_general": "The crystal is relaxed with density functional theory in a plane-wave PAW code, using r²SCANh, a hybrid of r²SCAN with a tenth of exact exchange, with spin. DFT starts from a learned potential's guess (PET-MAD or PET-OMat) where that lies near the starting structure, and from the starting structure too where the guess goes far. A few collinear magnetic orders are tried wherever a moment survives, and the relaxation keeps the starting symmetry unless such an order lowers it. All this is at 0 K, for perfectly ordered crystals, without zero-point energy, spin–orbit coupling, a Hubbard U or long-range dispersion forces. Here r²SCAN relaxes each crystal first and searches its magnetic orders. r²SCANh then relaxes it again on a coarser k-mesh, and its energy is corrected to the usual mesh by the change that r²SCAN shows between the two. That leaves an error of about 2 meV per atom in an insulator, and up to 20 in a metal. Where both functionals give a crystal no moments and a gap of over 0.15 eV, and r²SCAN shows that the coarser mesh displaces its structure, that is corrected in the same way.", "caveats": ["Spin–orbit coupling, which is left out, may narrow or close this gap. In our tests on 266 insulators with bismuth, pooled over methods from PBE and r²SCAN to hybrids and G₀W₀, it took 0.45 eV off the gap in the median, and up to 1.7."]}, "structure": {"cell": {"a": 6.681, "b": 7.785, "c": 10.42}, "sites": [["Bi", "4a", 0.1223, 0.2007, 0.2617], ["Cu", "4a", 0.0239, 0.5616, 0.5412], ["Cu", "4a", 0.0672, 0.178, 0.5966], ["Cu", "4a", 0.1337, 0.3618, 0.912], ["S", "4a", 0.0907, 0.8119, 0.4282], ["S", "4a", 0.0996, 0.8286, 0.0598], ["S", "4a", 0.1168, 0.5536, 0.7498]], "relaxed_in": "r²SCANh", "starting_structure": "a measured one from the Crystallography Open Database", "before_relaxation": {"space_group": "P2_12_12_1", "cell": {"a": 6.716, "b": 7.723, "c": 10.395}, "sites": [["Bi", "4a", 0.1286, 0.1972, 0.256], ["Cu", "4a", 0.0263, 0.5573, 0.5356], ["Cu", "4a", 0.0784, 0.1904, 0.6047], ["Cu", "4a", 0.1376, 0.3518, 0.9017], ["S", "4a", 0.0862, 0.8214, 0.4305], ["S", "4a", 0.0922, 0.8177, 0.0633], ["S", "4a", 0.1092, 0.5542, 0.7462]]}}, "values": {"volume_Å3_per_atom": 19.36, "density_g_per_cm3": 6.08, "formation_energy_eV_per_atom": -0.332, "band_gap_eV": 1.63, "least_direct_gap_eV": 1.78, "magnetic_order": "none"}, "measured": ["Measured at an unlisted temperature: a = 6.716 Å, b = 7.723 Å and c = 10.395 Å (Kocman and Nuffield, Acta Crystallographica B, 1973; COD 9007578). The relaxed volume is 0.5% larger. In the measured cell, the relaxed fractional coordinates put every atom within 0.15 Å of its measured place."], "notes_on_the_results": {"notes": ["Relaxed BiCu₃S₃: space group P2_12_12_1, 28 atoms in the primitive cell, 19.36 Å³ per atom, 6.08 g/cm³", "Neighbours: Bi has 3 S (1 at 2.58 and 2 at 2.59 Å) [BiS₃ trigonal pyramid]. Cu1 has 4 S (3 at 2.25 to 2.32 and 1 at 3.07 Å) and 2 Cu at 2.61 and 2.72 Å [CuS₄, with angles of 88 to 122°; 1 more Cu at 3.06 Å]. Cu2 has 3 S (1 at 2.24, 1 at 2.26 and 1 at 2.30 Å) and 1 Cu at 2.81 Å [CuS₃ trigonal plane]. Cu3 has 3 S (1 at 2.26, 1 at 2.27 and 1 at 2.29 Å) and 3 Cu (1 at 2.61, 1 at 2.72 and 1 at 2.81 Å). S1 has 4 Cu (3 at 2.27 to 2.32 and 1 at 3.07 Å) and 1 Bi at 2.59 Å. S2 and S3 have 3 Cu at 2.24 to 2.30 Å and 1 Bi at 2.58 to 2.59 Å. The shortest Bi–Cu distance is 3.45 Å.", "DFT ends in this structure from the starting structure.", "Formation energy: −0.332 eV per atom, from rhombohedral Bi (space group R-3m), fcc Cu (space group Fm-3m) and orthorhombic S₈ (space group Fddd).", "Magnetism: no moments. No lower state with moments came from a search in r²SCAN, or from a start with high spins in r²SCANh.", "r²SCAN had relaxed the crystal to 19.23 Å³ per atom.", "Band gap (r²SCANh): 1.63 eV, indirect, from Γ to a point near k = (0.5, 0.12, 0.5). The least direct gap is 1.78 eV, at a point near k = (0, 0.1, 0). Spin–orbit coupling, which is left out, may narrow or close this gap. In our tests on 266 insulators with bismuth, pooled over methods from PBE and r²SCAN to hybrids and G₀W₀, it took 0.45 eV off the gap in the median, and up to 1.7. On this structure r²SCAN's gap is 1.03 eV, and its least direct gap is 1.16 eV. Here k is in the reciprocal axes of the conventional cell."]}, "run_times": {"this_calculation": ["The learned potential PET-MAD, first guess at the structure, which DFT may not use (28 atoms): 15 s on 4 vCPUs (Intel Xeon).", "r²SCAN single point, 3 runs (28 atoms): from 21 s (18 k-points) to 72 s (24 k-points, spin-polarised) on 4 vCPUs (AMD EPYC), summing to 2.7 min.", "r²SCAN single point, 5 runs (28 atoms): from 22 s (96 k-points) to 61 s (72 k-points) on 16 vCPUs, summing to 3.3 min.", "r²SCAN relaxation, 3 runs (28 atoms): from 19 s (24 k-points, 5 steps) to 91 s (36 k-points, 8 steps) on 16 vCPUs, summing to 2.9 min.", "r²SCANh single point (28 atoms, 18 k-points): 2.8 min on 16 vCPUs (Intel Xeon).", "r²SCANh single point (28 atoms, 18 k-points, spin-polarised): 73 s on 32 vCPUs (AMD EPYC).", "r²SCANh single point (28 atoms, 18 k-points): 6.8 min on 16 vCPUs (Intel Xeon).", "r²SCANh single point (28 atoms, 18 k-points, spin-polarised): 5.5 min on 32 vCPUs (AMD EPYC).", "PBEsol+U single point (28 atoms, 8 k-points, spin-polarised): 17 s on 4 vCPUs (AMD EPYC).", "r²SCANh relaxation (28 atoms, 18 k-points, 6 steps): 2.3 min on 16 vCPUs (AMD EPYC).", "r²SCAN single point with band energies, 3 runs (28 atoms, 24 k-points): from 14 s (bands at 14 k-points) to 27 s (bands at 10 k-points) on 16 vCPUs, summing to 64 s.", "r²SCAN single point with band energies, 2 runs (28 atoms, 24 k-points, bands at 7 k-points): 39 to 43 s each on 4 vCPUs (AMD EPYC).", "r²SCANh single point with band energies (28 atoms, 36 k-points, bands at 4 k-points): 1.7 min on 32 vCPUs (Intel Xeon).", "Together these used 9.9 vCPU-hours."]}}